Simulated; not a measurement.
{"material": "amorphous Al₆₃Hf₂₅Si₁₂ oxynitride with 40% N", "family": "amorphous high-κ oxides", "design": {"base": "Al", "second": "Si", "second_percent": 12, "third": "Hf", "third_percent": 25, "fourth": null, "fourth_percent": 0, "nitrogen": 40}, "nominal_atomic_percent": {"Al": 26.2, "Hf": 10.4, "N": 23.36, "O": 35.04, "Si": 4.99}, "method": "One cell of this glass, which learned potentials quenched from the melt and DFT then relaxed. One cell's values scatter about the glass's. Springs kept the hot anions from pairing. So fast a quench leaves more disorder than a real glass has, and the composition may really crystallise or unmix. VASP then calculated the cells in r²SCAN+rVV10 at one k-point, without spin. A cell counts as relaxed if no force is over 0.15 eV/Å. A learned potential proposes how the ions follow a strain or a field, and directions in which it slides are pinned. That can leave one cell's modulus a fifth too high. The moduli are Voigt's averages, an upper bound. Neighbours are counted within 1.32 times the cation's usual distance to its three nearest anions, and their means are over the cations. The mean bond length averages each kind of bond's median. The formation energy is from the elements' crystals and molecules, whose runs had their own cutoff and k-meshes, with no correction. The electrons' responses are plain r²SCAN's. The spectrum is of independent electrons on a finer mesh, with the empty bands raised by HSE06's shift. Tauc's line is fitted where α is 30,000 to 200,000 per cm, and no gap is given where it ends well below the cells' lowest transitions. The index is at 633 nm, from ε∞ in a finite field, with that spectrum's dispersion.", "check_against_measurements": {"summary": "Against measurements on dense films and bulk glasses of oxides and oxynitrides, this method's mean error, and its root-mean-square error in a change, were: density 1% low and 5% (45 cases); Young's modulus 18% low and 21% (29 cases); index 1% high and 3% (34 cases); dielectric constant κ 3% low and 37% (76 cases); Tauc gap 13% low and 23% (31 cases, and 1 with no value). Over amorphous materials of all sorts, they were 1% high and 2% for 50 bond lengths, and 1% high and 13% for 53 coordination numbers. No formation energy or thermal conductivity was compared.", "properties": {"density": {"bar": "met", "least_change_taken_as_resolved": "12%"}, "Young's modulus": {"bar": "missed, with an error in a change of 21% (23% among films), against a bar of 11% and 64% for predicting no change", "least_change_taken_as_resolved": "26%"}, "refractive index": {"bar": "missed, with an error in a change of 4.1% among films, against a bar of 3.5% and 19% for predicting no change", "least_change_taken_as_resolved": "7%"}, "dielectric constant κ": {"bar": "missed, with an error in a change of 37% (45% among films), against a bar of 15% and 90% for predicting no change", "least_change_taken_as_resolved": "57%"}, "Tauc gap": {"bar": "missed, with an error in a change of 23%, against a bar of 9% and 39% for predicting no change", "least_change_taken_as_resolved": "26%"}, "mean bond length": {"bar": "missed, with an error in a change of 2.7% among films, against a bar of 2% and 22% for predicting no change", "least_change_taken_as_resolved": "4%"}, "mean coordination number": {"bar": "missed, with an error in a change of 13% (15% among films), against a bar of 10% and 69% for predicting no change", "least_change_taken_as_resolved": "17%"}}}, "atoms_in_the_cell": {"Al": 26, "Hf": 11, "N": 24, "O": 35, "Si": 5}, "density_g_per_cm3": 5.127, "youngs_modulus_gpa": 161.131, "mean_coordination": 4.643, "mean_bond_length_angstrom": 1.921, "formation_energy_ev_per_atom": -2.47, "static_dielectric_constant": 10.786, "refractive_index": 1.983, "tauc_gap_ev": 4.178, "bulk_modulus_gpa": 124.861, "shear_modulus_gpa": 62.701, "electronic_dielectric_constant": 3.8, "hse06_gap_between_levels_at_gamma_ev": 4.102, "failures": [], "structure_from_the_learned_potential": {"cubic_cell_side_angstrom": 10.632, "positions_angstrom": {"Al": [[10.205, 5.087, 10.167], [9.377, 7.617, 4.105], [7.589, 3.498, 5.049], [1.136, 6.653, 4.574], [4.513, 8.877, 9.616], [7.143, 6.135, 3.121], [8.244, 9.719, 6.488], [5.051, 0.031, 1.64], [5.663, 9.709, 4.443], [3.678, 2.455, 8.18], [2.082, 9.238, 8.245], [4.621, 7.728, 2.154], [7.452, 3.909, 8.557], [4.579, 6.597, 4.992], [2.631, 0.745, 10.606], [6.721, 5.993, 6.473], [5.074, 10.409, 7.142], [8.757, 7.789, 0.933], [1.594, 8.668, 2.429], [10.609, 10.08, 0.206], [0.84, 7.583, 9.923], [3.117, 8.832, 5.951], [8.328, 7.655, 8.856], [2.775, 4.32, 3.849], [2.024, 5.905, 1.648], [4.781, 4.727, 2.13]], "Hf": [[10.26, 2.406, 0.769], [7.377, 0.265, 9.662], [1.13, 2.975, 6.343], [2.438, 4.132, 10.206], [8.056, 0.059, 2.326], [2.426, 5.795, 7.198], [9.868, 4.751, 3.174], [0.276, 10.169, 4.996], [9.459, 5.158, 6.728], [1.972, 1.377, 2.824], [6.85, 2.692, 0.676]], "N": [[5.798, 6.261, 1.696], [6.507, 0.683, 0.852], [4.962, 6.184, 6.921], [8.397, 9.41, 8.317], [7.245, 2.255, 9.322], [9.582, 3.333, 5.102], [1.315, 5.395, 3.271], [1.038, 1.495, 4.846], [9.4, 0.574, 3.846], [3.158, 4.488, 1.417], [5.593, 3.134, 2.185], [0.471, 9.449, 9.116], [1.236, 5.903, 10.62], [6.225, 4.994, 9.563], [8.731, 6.909, 2.546], [4.723, 7.023, 9.698], [7.468, 4.31, 6.692], [8.912, 9.616, 0.85], [0.293, 2.803, 2.71], [1.003, 0.854, 0.873], [2.705, 7.078, 5.481], [0.694, 4.786, 7.371], [9.992, 6.153, 5.002], [3.585, 4.491, 8.492]], "O": [[9.516, 4.498, 1.092], [4.762, 8.131, 3.877], [2.521, 4.185, 5.607], [1.898, 7.402, 8.429], [3.488, 0.761, 1.508], [2.848, 7.457, 2.096], [2.071, 1.985, 7.638], [3.001, 9.874, 9.765], [3.816, 9.032, 7.639], [1.88, 10.094, 3.407], [0.485, 8.182, 3.767], [1.571, 9.52, 6.479], [0.542, 3.453, 9.997], [4.849, 9.029, 0.988], [8.477, 2.063, 1.61], [9.582, 0.806, 9.585], [6.964, 9.378, 3.261], [3.283, 2.214, 9.914], [7.335, 7.448, 10.407], [5.756, 9.949, 8.898], [4.828, 1.455, 7.462], [6.51, 6.513, 4.773], [9.162, 8.876, 5.283], [6.581, 9.984, 6.063], [9.803, 0.208, 6.814], [6.172, 2.531, 4.759], [7.783, 4.529, 3.559], [4.294, 5.267, 3.803], [3.483, 2.587, 3.695], [4.236, 10.06, 5.473], [0.818, 8.588, 0.884], [5.255, 0.592, 3.354], [9.672, 7.123, 9.992], [9.022, 4.732, 8.875], [8.081, 6.818, 7.339]], "Si": [[6.056, 6.398, 10.577], [4.874, 5.663, 8.576], [10.189, 2.047, 4.112], [5.156, 2.254, 3.553], [9.874, 10.317, 8.39]]}}, "structure_relaxed_by_dft": {"cubic_cell_side_angstrom": 10.623, "positions_angstrom": {"Al": [[10.19, 5.085, 10.152], [9.357, 7.622, 4.106], [7.583, 3.488, 5.049], [1.124, 6.649, 4.576], [4.518, 8.864, 9.596], [7.141, 6.13, 3.123], [8.245, 9.73, 6.484], [5.04, 0.038, 1.628], [5.66, 9.71, 4.448], [3.675, 2.452, 8.187], [2.091, 9.221, 8.24], [4.614, 7.732, 2.162], [7.462, 3.906, 8.549], [4.579, 6.592, 4.986], [2.623, 0.731, 10.604], [6.713, 5.991, 6.466], [5.075, 10.402, 7.141], [8.76, 7.79, 0.925], [1.593, 8.663, 2.431], [10.598, 10.072, 0.211], [0.843, 7.578, 9.917], [3.119, 8.836, 5.935], [8.326, 7.647, 8.838], [2.77, 4.315, 3.846], [2.021, 5.9, 1.648], [4.771, 4.726, 2.132]], "Hf": [[10.208, 2.382, 0.738], [7.387, 0.258, 9.667], [1.134, 2.96, 6.336], [2.422, 4.123, 10.201], [8.032, 0.067, 2.33], [2.435, 5.784, 7.18], [9.863, 4.739, 3.144], [0.285, 10.144, 4.987], [9.459, 5.133, 6.699], [1.959, 1.381, 2.817], [6.837, 2.723, 0.666]], "N": [[5.792, 6.261, 1.7], [6.491, 0.707, 0.842], [4.947, 6.169, 6.918], [8.414, 9.404, 8.311], [7.286, 2.25, 9.322], [9.565, 3.323, 5.111], [1.308, 5.389, 3.268], [1.042, 1.494, 4.828], [9.396, 0.581, 3.83], [3.152, 4.477, 1.413], [5.589, 3.138, 2.192], [0.482, 9.441, 9.114], [1.225, 5.894, 10.619], [6.221, 4.968, 9.579], [8.729, 6.903, 2.539], [4.724, 7.012, 9.686], [7.447, 4.303, 6.692], [8.881, 9.629, 0.826], [0.273, 2.81, 2.688], [0.997, 0.851, 0.878], [2.708, 7.078, 5.467], [0.703, 4.775, 7.372], [9.98, 6.161, 5.001], [3.587, 4.472, 8.488]], "O": [[9.454, 4.485, 1.064], [4.76, 8.134, 3.885], [2.525, 4.182, 5.605], [1.896, 7.387, 8.421], [3.481, 0.764, 1.514], [2.846, 7.452, 2.092], [2.071, 1.972, 7.639], [3.006, 9.857, 9.761], [3.823, 9.023, 7.63], [1.879, 10.087, 3.405], [0.473, 8.182, 3.76], [1.566, 9.507, 6.474], [0.53, 3.45, 9.999], [4.86, 9.021, 0.984], [8.445, 2.068, 1.636], [9.594, 0.813, 9.587], [6.98, 9.362, 3.289], [3.266, 2.207, 9.916], [7.337, 7.434, 10.392], [5.772, 9.926, 8.886], [4.834, 1.454, 7.481], [6.497, 6.499, 4.769], [9.169, 8.885, 5.286], [6.577, 9.98, 6.065], [9.803, 0.231, 6.812], [6.163, 2.521, 4.767], [7.789, 4.53, 3.57], [4.281, 5.27, 3.794], [3.478, 2.583, 3.693], [4.232, 10.081, 5.471], [0.789, 8.573, 0.897], [5.264, 0.588, 3.342], [9.671, 7.127, 9.971], [9.021, 4.74, 8.852], [8.069, 6.815, 7.322]], "Si": [[6.053, 6.393, 10.575], [4.874, 5.646, 8.575], [10.183, 2.05, 4.105], [5.15, 2.252, 3.552], [9.884, 10.314, 8.383]]}}, "run_times": ["melt and quench on the learned potential PET-MAD-S 1.6 (with VASP's single points, to correct its pressure), 6 runs (101 atoms): 6,458 to 7,027 s each on 4 vCPUs (AMD EPYC).", "r²SCAN+rVV10 relaxation in VASP, 6 runs (101 atoms): 286 to 492 s each on 16 vCPUs (AMD EPYC, Intel Xeon).", "r²SCAN response to a field in VASP, 4 runs (101 atoms): 486 to 1,823 s each on 16 vCPUs (AMD EPYC, Intel Xeon).", "r²SCAN+rVV10 force constants in VASP, 4 runs (101 atoms): 552 to 612 s each on 16 vCPUs (AMD EPYC, Intel Xeon).", "r²SCAN+rVV10 elastic constants in VASP, 6 runs (101 atoms): 868 to 1,359 s each on 16 vCPUs (AMD EPYC).", "HSE06 levels in VASP, 4 runs (101 atoms): 115 to 201 s each on 16 vCPUs (AMD EPYC, Intel Xeon).", "r²SCAN optical spectrum in VASP, 4 runs (101 atoms): 454 to 822 s each on 16 vCPUs (AMD EPYC, Intel Xeon)."]}